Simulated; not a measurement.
{"material": "amorphous In₇₇Ga₁₇Sn₆ oxide", "family": "amorphous oxide semiconductors", "design": {"base": "In", "second": "Sn", "second_percent": 6, "third": "Ga", "third_percent": 17, "fourth": null, "fourth_percent": 0}, "nominal_atomic_percent": {"Ga": 6.72, "In": 30.43, "O": 60.47, "Sn": 2.37}, "method": "One cell of this glass, which learned potentials quenched from the melt and DFT then relaxed. One cell's values scatter about the glass's. Springs kept the hot anions from pairing. So fast a quench leaves more disorder than a real glass has, and the composition may really crystallise or unmix. VASP then calculated the cells in r²SCAN+rVV10 at one k-point, without spin. A cell counts as relaxed if no force is over 0.15 eV/Å. A learned potential proposes how the ions follow a strain or a field, and directions in which it slides are pinned. That can leave one cell's modulus a fifth too high. The moduli are Voigt's averages, an upper bound. Neighbours are counted within 1.32 times the cation's usual distance to its three nearest anions, and their means are over the cations. The mean bond length averages each kind of bond's median. The formation energy is from the elements' crystals and molecules, whose runs had their own cutoff and k-meshes, with no correction. The electrons' responses are plain r²SCAN's. The spectrum is of independent electrons on a finer mesh, with the empty bands raised by HSE06's shift. Tauc's line is fitted where α is 30,000 to 200,000 per cm, and no gap is given where it ends well below the cells' lowest transitions. The index is at 633 nm, from ε∞ in a finite field, with that spectrum's dispersion.", "check_against_measurements": {"summary": "Against measurements on dense films and bulk glasses of oxides and oxynitrides, this method's mean error, and its root-mean-square error in a change, were: density 1% low and 5% (45 cases); Young's modulus 18% low and 21% (29 cases); index 1% high and 3% (34 cases); dielectric constant κ 3% low and 37% (76 cases); Tauc gap 13% low and 23% (31 cases, and 1 with no value). Over amorphous materials of all sorts, they were 1% high and 2% for 50 bond lengths, and 1% high and 13% for 53 coordination numbers. No formation energy or thermal conductivity was compared.", "properties": {"density": {"bar": "met", "least_change_taken_as_resolved": "12%"}, "Young's modulus": {"bar": "missed, with an error in a change of 21% (23% among films), against a bar of 11% and 64% for predicting no change", "least_change_taken_as_resolved": "26%"}, "refractive index": {"bar": "missed, with an error in a change of 4.1% among films, against a bar of 3.5% and 19% for predicting no change", "least_change_taken_as_resolved": "7%"}, "dielectric constant κ": {"bar": "missed, with an error in a change of 37% (45% among films), against a bar of 15% and 90% for predicting no change", "least_change_taken_as_resolved": "57%"}, "mean bond length": {"bar": "missed, with an error in a change of 2.7% among films, against a bar of 2% and 22% for predicting no change", "least_change_taken_as_resolved": "4%"}, "mean coordination number": {"bar": "missed, with an error in a change of 13% (15% among films), against a bar of 10% and 69% for predicting no change", "least_change_taken_as_resolved": "17%"}}}, "atoms_in_the_cell": {"Ga": 7, "In": 31, "O": 63, "Sn": 3}, "density_g_per_cm3": 6.756, "youngs_modulus_gpa": 119.118, "mean_coordination": 5.634, "mean_bond_length_angstrom": 2.126, "formation_energy_ev_per_atom": -1.841, "bulk_modulus_gpa": 126.439, "shear_modulus_gpa": 44.348, "failures": [], "structure_from_the_learned_potential": {"cubic_cell_side_angstrom": 11.034, "positions_angstrom": {"Ga": [[9.694, 10.963, 3.173], [2.52, 8.657, 3.501], [6.541, 9.647, 2.095], [2.817, 8.772, 7.051], [1.261, 8.502, 9.906], [3.508, 3.941, 3.157], [8.551, 4.86, 2.645]], "In": [[8.034, 6.632, 5.44], [2.729, 5.989, 5.493], [4.601, 1.162, 0.358], [10.568, 5.731, 10.963], [9.438, 3.272, 5.591], [7.43, 0.587, 5.523], [3.847, 0.826, 3.526], [7.822, 4.246, 8.623], [2.471, 6.508, 0.97], [5.367, 6.712, 2.925], [10.042, 1.459, 8.192], [9.29, 9.995, 10.903], [7.007, 1.869, 2.448], [10.087, 7.9, 2.229], [10.483, 5.807, 7.57], [5.583, 4.481, 0.105], [1.168, 0.039, 1.293], [7.15, 7.467, 10.955], [7.145, 1.095, 9.399], [9.687, 2.329, 0.503], [2.052, 0.595, 9.388], [4.483, 3.342, 8.444], [5.553, 8.911, 5.474], [1.688, 2.822, 6.597], [5.503, 6.427, 8.095], [5.982, 4.035, 5.093], [4.441, 9.246, 10.039], [1.97, 3.284, 0.406], [2.438, 5.923, 8.827], [8.054, 8.911, 8.05], [0.896, 0.151, 5.551]], "O": [[3.373, 8.19, 5.09], [1.531, 5.096, 10.514], [0.079, 3.878, 1.306], [3.478, 7.046, 7.392], [0.425, 2.169, 4.974], [10.873, 3.618, 7.251], [2.3, 10.461, 3.089], [2.967, 7.659, 10.345], [6.242, 1.362, 7.247], [6.151, 8.511, 3.529], [9.14, 1.395, 6.359], [7.388, 9.665, 6.253], [0.619, 1.634, 10.773], [0.721, 6.421, 5.981], [3.466, 4.702, 1.447], [3.332, 2.404, 10.203], [2.321, 2.287, 2.366], [5.843, 4.387, 7.153], [9.418, 7.643, 6.841], [5.623, 8.792, 0.684], [9.583, 5.198, 9.316], [7.891, 0.107, 3.361], [8.82, 8.208, 9.878], [0.825, 7.966, 3.569], [0.549, 7.441, 0.67], [9.197, 6.136, 1.474], [8.204, 3.391, 1.593], [6.234, 3.027, 9.616], [5.362, 0.121, 9.786], [5.479, 0.242, 2.135], [8.151, 8.863, 1.42], [8.555, 4.911, 6.649], [2.536, 9.597, 8.791], [2.83, 0.967, 5.436], [7.205, 5.407, 3.866], [1.929, 4.396, 4.063], [5.34, 0.052, 4.904], [0.372, 10.045, 10.367], [6.841, 5.731, 9.679], [10.341, 10.19, 4.721], [10.591, 1.429, 2.439], [4.282, 5.166, 9.503], [3.469, 7.536, 2.41], [8.753, 10.824, 8.856], [0.88, 0.952, 7.619], [4.419, 9.726, 7.08], [5.447, 2.783, 1.331], [6.199, 7.05, 6.208], [8.21, 0.758, 0.439], [9.917, 4.243, 3.822], [3.337, 1.757, 7.798], [1.168, 9.27, 6.364], [4.415, 5.372, 4.271], [6.09, 8.261, 8.998], [10.467, 9.963, 1.817], [8.864, 2.538, 9.457], [0.702, 7.117, 8.799], [9.329, 7.528, 4.144], [4.615, 2.747, 4.026], [6.283, 6.017, 1.26], [2.799, 4.471, 7.141], [2.957, 10.858, 0.186], [7.425, 2.589, 4.535]], "Sn": [[0.515, 3.157, 3.202], [4.486, 0.61, 6.664], [10.84, 8.151, 5.34]]}}, "structure_relaxed_by_dft": {"cubic_cell_side_angstrom": 10.997, "positions_angstrom": {"Ga": [[9.633, 10.906, 3.123], [2.527, 8.629, 3.516], [6.572, 9.663, 2.143], [2.824, 8.745, 7.04], [1.268, 8.581, 9.848], [3.53, 3.953, 3.184], [8.573, 4.897, 2.572]], "In": [[7.994, 6.593, 5.386], [2.775, 5.941, 5.539], [4.496, 1.189, 0.4], [10.368, 6.236, 10.559], [9.408, 3.178, 5.554], [7.407, 0.532, 5.499], [3.86, 0.842, 3.551], [7.795, 4.16, 8.54], [2.378, 6.537, 0.986], [5.341, 6.714, 2.911], [9.986, 1.153, 8.195], [9.29, 9.971, 10.883], [7.005, 1.867, 2.385], [10.089, 7.907, 2.218], [10.468, 5.696, 7.427], [5.624, 4.448, 0.108], [1.191, 0.259, 1.434], [7.157, 7.426, 10.977], [7.074, 1.057, 9.398], [9.646, 2.424, 0.437], [1.994, 0.615, 9.365], [4.429, 3.338, 8.451], [5.55, 8.858, 5.484], [1.707, 2.79, 6.507], [5.502, 6.38, 8.122], [6.029, 4.007, 5.086], [4.448, 9.203, 10.046], [1.889, 3.378, 0.388], [2.412, 5.918, 8.854], [8.045, 8.753, 8.041], [0.957, 0.108, 5.419]], "O": [[3.4, 8.147, 5.096], [1.397, 5.204, 10.516], [0.087, 3.869, 1.381], [3.47, 7.016, 7.415], [0.382, 2.077, 4.909], [10.896, 3.655, 7.058], [2.245, 10.453, 3.256], [2.97, 7.649, 10.311], [6.256, 1.328, 7.25], [6.182, 8.471, 3.548], [9.1, 1.314, 6.366], [7.403, 9.576, 6.245], [0.578, 1.687, 10.726], [0.785, 6.431, 5.952], [3.343, 4.712, 1.502], [3.278, 2.462, 10.21], [2.277, 2.148, 2.324], [5.815, 4.339, 7.148], [9.403, 7.557, 6.806], [5.654, 8.788, 0.722], [9.616, 5.011, 9.183], [7.812, 0.034, 3.304], [8.929, 8.015, 9.91], [0.846, 7.89, 3.536], [0.565, 7.641, 0.616], [9.192, 6.183, 1.37], [8.133, 3.443, 1.512], [6.199, 2.994, 9.605], [5.272, 0.132, 9.795], [5.421, 0.258, 2.137], [8.181, 8.871, 1.422], [8.478, 4.834, 6.557], [2.559, 9.599, 8.765], [2.855, 1.047, 5.457], [7.181, 5.384, 3.808], [1.96, 4.253, 4.182], [5.323, 0.024, 4.921], [0.267, 10.125, 10.066], [6.892, 5.683, 9.648], [10.294, 10.111, 4.668], [10.459, 1.456, 2.437], [4.277, 5.168, 9.53], [3.472, 7.565, 2.37], [8.606, 10.639, 8.881], [0.881, 0.943, 7.539], [4.443, 9.678, 7.104], [5.384, 2.808, 1.372], [6.194, 7.006, 6.243], [8.166, 0.793, 0.456], [9.869, 4.252, 3.818], [3.33, 1.704, 7.849], [1.176, 9.238, 6.329], [4.417, 5.371, 4.278], [6.141, 8.219, 9.024], [10.516, 9.976, 1.762], [8.831, 2.417, 9.329], [0.627, 7.124, 8.792], [9.317, 7.46, 4.104], [4.632, 2.75, 4.045], [6.251, 6.0, 1.261], [2.798, 4.434, 7.185], [2.86, 10.823, 0.237], [7.433, 2.52, 4.487]], "Sn": [[0.498, 3.148, 3.208], [4.489, 0.601, 6.696], [10.811, 8.112, 5.306]]}}, "run_times": ["melt and quench on the learned potential PET-MAD-S 1.6 (with VASP's single points, to correct its pressure), 6 runs (99 to 104 atoms): 2,659 to 4,473 s each on 16 vCPUs (AMD EPYC, Intel Xeon).", "r²SCAN+rVV10 relaxation in VASP, 6 runs (99 to 104 atoms): 1,041 to 6,748 s each on 16 vCPUs (AMD EPYC, Intel Xeon).", "r²SCAN response to a field in VASP, 4 runs (99 to 101 atoms): 2,753 to 4,025 s each on 16 vCPUs (AMD EPYC).", "r²SCAN+rVV10 force constants in VASP, 4 runs (99 to 101 atoms): 1,755 to 2,564 s each on 16 vCPUs (AMD EPYC).", "r²SCAN+rVV10 elastic constants in VASP, 6 runs (99 to 104 atoms): 2,778 to 3,541 s each on 16 vCPUs (AMD EPYC).", "HSE06 levels in VASP, 4 runs (99 to 101 atoms): 289 to 366 s each on 16 vCPUs (AMD EPYC, Intel Xeon).", "r²SCAN optical spectrum in VASP, 4 runs (99 to 101 atoms): 1,193 to 1,421 s each on 16 vCPUs (AMD EPYC, Intel Xeon)."]}